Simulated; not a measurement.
{"formula": "Rb3InBr6", "space_group": "P2_1/c", "property": "Bader charges", "method": {"name": "r²SCAN+rVV10, with Bader's analysis of the density", "program": "our DFT code", "known_error": "In our tests on over 100 crystals, our DFT code's and VASP's mean charges of an element differed by 0.01 e in the median, and by about 0.3 e at most, in perchlorates, where our DFT code's match a calculation with all the electrons."}, "notes": ["A Bader charge is not an oxidation state: in a salt it's usually smaller, and in an alloy it also counts how the atoms share the space.", "Our own script averages the atoms' charges, and gives any maximum of the density on a bond between two like atoms of a non-metal or metalloid to those atoms.", "The remaining notes are on the crystal's structure and ground state.", "The gap of a halide in r²SCAN+rVV10 is typically 25 to 35% too narrow, by our tests."], "caution": "The crystal's structure or ground state is in some doubt; see the notes after the results.", "structure": {"cell": {"a": 7.657, "b": 8.467, "c": 13.551, "beta": 123.6}, "sites": [["Rb", "2a", 0, 0, 0], ["Rb", "4e", 0.2168, 0.0892, 0.7538], ["In", "2d", 0.5, 0, 0.5], ["Br", "4e", 0.1568, 0.1605, 0.4497], ["Br", "4e", 0.2869, 0.7231, 0.4392], ["Br", "4e", 0.3933, 0.0367, 0.2771]], "relaxed_in": "r²SCAN+rVV10", "starting_structure": "a calculated one from the Alexandria database"}, "values": {"mean_charges_e": {"Rb": 0.85, "In": 1.56, "Br": -0.68}, "mean_basin_volumes_Å3": {"Rb": 29.2, "In": 15.1, "Br": 42.9}}, "ground_state": {"method": "r²SCAN+rVV10", "program": "our DFT code", "energy_above_hull_meV_per_atom": 31, "magnetic_order": "none"}, "notes_on_the_results": {"notes": ["The remaining notes are on the crystal's structure and ground state.", "The crystal lies 31 meV per atom above another structure of this formula, one built by analogy with a form of Rb₃BiBr₆, in space group Pnma."]}, "run_times": {"this_property": ["Our DFT code, r²SCAN+rVV10 single point with Bader charges (20 atoms, 60 k-points): 14 s on 16 vCPUs (AMD EPYC)."]}}